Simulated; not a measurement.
{"formula": "Y4Rh7P6", "space_group": "Im-3m", "property": "relaxed structure and formation energy", "method": {"name": "r²SCAN", "program": "dft", "known_error": "On compounds other than oxides and halides in our tests, it missed measured formation enthalpies by 0.06 eV per atom and volumes by 1.6% on average. Its competing phases and elements may have used any of our builds. Put on one zero, their energies agreed within 0.13 meV per atom in nine of ten, but about one magnetic run in fifty ended in another state."}, "notes": ["A learned potential took the relaxation's first steps, and DFT finished it. No distortion of lower symmetry was looked for, except any that an order of spins or orbitals brings, so the crystal may be unstable against one.", "The hull is built from a list of measured and predicted phases of these elements, in the same method. Most of those were relaxed by a learned potential and then loosely by DFT, which in a few left the potential's cell as it was.", "In our tests the cohesive energies of 22 transition metals missed by 0.4 eV per atom on average, and a compound carries its elements' errors in proportion.", "The states at the Fermi level are averaged over about 0.1 eV.", "A label such as Rh1 counts that element's sites, in the structure's order.", "The formation energy is relative to hcp Y (ferromagnetic in r²SCAN, unlike the real metal; the moments lower that metal by about 40 meV per Y atom), fcc Rh and black P (measured enthalpies usually start from red P or else from white P, which lies higher).", "Our list of phases has no other structure of this formula, so none was compared."], "values": {"formation_energy_eV_per_atom": -1.202, "energy_above_hull_meV_per_atom": 96, "cohesive_energy_eV_per_atom": 5.61, "band_gap_eV": 0.0, "states_at_fermi_level_per_eV_per_atom": 0.4, "unenhanced_sommerfeld_coefficient_mJ_per_K2_per_mol_of_atoms": 0.95, "density_g_per_cm3": 7.69, "volume_Å3_per_atom": 16.02, "magnetic_order": "none", "dimensions_of_bonding": 3, "is_polar": false, "nearest_neighbours_Å": {"Rh–P": 2.49, "Y–Rh": 2.89}, "neighbours": {"Y": "6 Rh at 2.89 Å and 6 P at 2.95 Å [YP₆ octahedron, angles 79 to 101°]", "Rh1": "6 P at 2.67 Å [RhP₆ octahedron]", "Rh2": "4 P at 2.49 Å, 4 Rh at 2.89 Å and 4 Y at 2.89 Å", "P": "5 Rh (4 at 2.49 and 1 at 2.67 Å) and 4 Y at 2.95 Å"}, "lowest_mixture_of_other_formulas": [{"formula": "YRh3P2", "space_group": "Pmmn", "share_of_atoms": 0.706, "formation_energy_eV_per_atom": -1.174, "structure_is_by_analogy": true}, {"formula": "YP", "space_group": "Fm-3m", "share_of_atoms": 0.176, "formation_energy_eV_per_atom": -1.872, "structure_is_from": "the Materials Project"}, {"formula": "YRh2P", "space_group": "Cmcm", "share_of_atoms": 0.118, "formation_energy_eV_per_atom": -1.176, "structure_is_by_analogy": true}], "energy_above_that_mixture_meV_per_atom": 96}, "structure": {"cell": {"a": 8.167}, "sites": [["Y", "8c", 0.25, 0.25, 0.25], ["Rh", "2a", 0, 0, 0], ["Rh", "12d", 0.25, 0, 0.5], ["P", "12e", 0.3263, 0, 0]], "relaxed_in": "r²SCAN", "before_relaxation": {"source": "a calculated one from the Alexandria database", "space_group": "Im-3m", "cell": {"a": 8.213}, "sites": [["Y", "8c", 0.25, 0.25, 0.25], ["Rh", "2a", 0, 0, 0], ["Rh", "12d", 0.25, 0, 0.5], ["P", "12e", 0.3252, 0, 0]]}}, "notes_on_the_results": {"notes": ["Through its 6 P, Y shares faces with 2 Rh, edges with 6 Y and 6 Rh, and corners with 6 Y (Y–P–Y 156°) and 12 Rh. Through its 6 P, Rh1 shares faces with 8 Y, and corners with 24 Rh (Rh–P–Rh 125°). Through its 4 P, Rh2 shares edges with 4 Y and 6 Rh, and corners with 8 Y and 4 Rh (Rh–P–Rh 125°).", "No lower state came from starting with parallel or opposed spins."]}, "run_times": {"relaxation_and_ground_state": ["The learned potential PET-MAD, first guess at the structure, which DFT may not use (17 atoms): 14 s on 4 vCPUs (AMD EPYC).", "r²SCAN single point, 8 runs (17 atoms): from 8 s (5×5×5 k-mesh, light settings) to 16 s (5×5×5 k-mesh, spin-polarised, light settings) on 4 vCPUs (Intel Xeon), summing to 97 s.", "r²SCAN single point, 2 runs (34 atoms, spin-polarised, light settings): 30 s (54 k-points) and 52 s (108 k-points) on 16 vCPUs (Intel Xeon).", "r²SCAN relaxation (17 atoms, 6×6×6 k-mesh, 5 steps): 5 s on 16 vCPUs (Intel Xeon).", "r²SCAN single point with band energies (17 atoms, 6×6×6 k-mesh, bands at 50 k-points): 9 s on 16 vCPUs (Intel Xeon).", "Together these used 33 vCPU-minutes."]}}